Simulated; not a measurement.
{"formula": "CdGeO3", "space_group": "C2/c", "property": "band gap", "method": {"name": "HSE06, without phonons or spin–orbit coupling, but for the values that name the coupling", "program": "dft", "known_error": "In our tests on 31 oxides and halides of Zn, Cd, Ga, In, Ge, Sn or Sb, HSE06's gap was nearly always narrower than the measured one, by 0.55 eV on average."}, "notes": ["HSE06's band edges were sought on its k-mesh, at points where the ground state's bands lie at or near their edges, and where its own levels pointed to a narrower gap. So a place that symmetry doesn't fix is usually taken from those bands, and is only rough.", "Coordinates of k are in the reciprocal axes of the conventional cell."], "values": {"band_gap_eV": 3.26, "gap_type": "indirect", "valence_top_at": "near k = (0.17, 0.01, −0.37)", "conduction_bottom_at": "Γ", "least_direct_gap_eV": 3.43, "least_direct_gap_at": "Γ", "band_gap_with_spin_orbit_eV": 3.26}, "structure": {"cell": {"a": 10.214, "b": 9.682, "c": 5.389, "beta": 102.13}, "sites": [["Cd", "4e", 0, 0.0959, 0.25], ["Cd", "4e", 0, 0.7114, 0.25], ["Ge", "8f", 0.2045, 0.4107, 0.2758], ["O", "8f", 0.1217, 0.0934, 0.653], ["O", "8f", 0.1244, 0.2672, 0.1303], ["O", "8f", 0.1472, 0.4468, 0.5637]], "relaxed_in": "r²SCAN", "starting_structure": "a measured one from the Crystallography Open Database"}, "ground_state": {"method": "r²SCAN", "program": "dft", "energy_above_hull_meV_per_atom": 5, "band_gap_eV": 2.18, "magnetic_order": "none"}, "notes_on_the_results": {"notes": ["Spin–orbit coupling doesn't change the gap in r²SCAN on this structure, and so is taken not to change HSE06's."]}, "run_times": {"this_property": ["HSE06 single point with band energies (20 atoms, 45 k-points, bands at 6 k-points): 43 s on 16 vCPUs (Intel Xeon).", "r²SCAN+SOC single point with band energies (20 atoms, 40 k-points, with a search for the band edges over many further k-points): 20 s on 16 vCPUs (AMD EPYC).", "Together these used 17 vCPU-minutes.", "Of these, the runs added for a study of the band edges with spin–orbit coupling (methods run: r²SCAN+SOC) used 5.3 vCPU-minutes.", "A calculation may also rest on runs that weren't added for it."]}}